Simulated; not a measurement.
{"formula": "MgMoO4", "space_group": "C2/m", "property": "pair of antisites", "of": {"defect": "Mg and Mo on each other's sites", "charge": 0}, "method": {"name": "r²SCAN supercell, relaxed in a fixed cell", "program": "dft", "known_error": "It wasn't checked against measurement; in seven tests a larger cell changed it by up to 0.34 eV, and may change it by more where the two atoms aren't neighbours or leave their sites."}, "notes": ["Only the neutral defect was calculated, though in a crystal with a gap a charged one may cost less.", "An element's sites are numbered in the order in which the structure lists them.", "The remaining notes are on the crystal's structure and ground state.", "In a wide-gap oxide of Ti, V, Nb, Ta, Mo or W, the gap in r²SCAN is typically 0 to 15% below the measured edge of absorption, by our tests."], "structure": {"cell": {"a": 10.289, "b": 9.277, "c": 7.041, "beta": 107.12}, "sites": [["Mg", "4g", 0, 0.1792, 0], ["Mg", "4i", 0.2009, 0, 0.3578], ["Mo", "4h", 0, 0.2497, 0.5], ["Mo", "4i", 0.2698, 0, 0.905], ["O", "4i", 0.1407, 0, 0.0392], ["O", "4i", 0.1996, 0, 0.6453], ["O", "8j", 0.0417, 0.1527, 0.3037], ["O", "8j", 0.1343, 0.3441, 0.0282], ["O", "8j", 0.1419, 0.3555, 0.6084]], "relaxed_in": "r²SCAN", "starting_structure": "a measured one from the Crystallography Open Database"}, "values": {"energy_to_exchange_two_nearby_atoms_eV": null}, "ground_state": {"method": "r²SCAN", "program": "dft", "energy_above_hull_meV_per_atom": 0, "magnetic_order": "none"}, "notes_on_the_results": {"notes": ["Its energy isn't settled. It moves atoms over 5.0 Å away by up to 0.6 Å, so the whole supercell is changing its structure. In a supercell of 96 atoms that repeats every 10.6 Å, the calculation gave 5.03 eV for the exchange of Mg1–Mo2 (3.74 Å). A lone swap's energy in this crystal may be very different, so nothing here counts as a value. A learned potential (PET-OMat) gave DFT its first guess."]}, "run_times": {"this_property": ["The learned potential PET-OMat, relaxations of a supercell with an antisite pair (96 atoms, 7 defect positions): 3.0 min on 16 vCPUs (AMD EPYC).", "r²SCAN relaxation in a fixed cell, 7 runs (96 atoms, 6 k-points): from 4.9 min (8 steps) to 18 min (spin-polarised, 7 steps) on 16 vCPUs, summing to 78 min.", "r²SCAN single point, 9 runs (96 atoms): from 49 s (12 k-points) to 5.0 min (6 k-points, spin-polarised) on 16 vCPUs, summing to 20 min.", "r²SCAN single point, 2 runs (24 atoms): 11 s (24 k-points) and 15 s (48 k-points) on 4 vCPUs (AMD EPYC).", "Together these used 27 vCPU-hours.", "Its runs, timed or not, include those on the perfect crystal."]}}